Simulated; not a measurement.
{"formula": "Nd2Ti2O5S2", "space_group": "I4/mmm", "property": "point defect", "of": {"defect": "O vacancy", "site": ["O", "8g", 0, 0.5, 0.0958]}, "method": {"name": "HSE06 supercell at one k-point, with the atoms held where r²SCAN left them after a search in PBEsol, and corrected for its size", "program": "VASP 6.6.1, with our DFT code for the band gap and the permittivities, and pydefect 0.10.1 for the correction", "known_error": "Seven anion vacancies' levels were 0.5 eV from measured ones on average."}, "notes": ["The remaining notes are on the crystal's structure and ground state.", "Nd is calculated as trivalent, with its 4f electrons held in the core, so their moment and levels are left out. Its PAW file is pslibrary's, regenerated with an added f projector that was set by agreement with VASP.", "The gap in r²SCAN is typically 20 to 30% too narrow, by our tests."], "caution": "Some of these results are doubtful; see the notes after them.", "values": {"host_band_gap_eV": 2.03, "stable_charges": [2, 1, 0], "further_charges_may_be_stable": true, "transition_levels": [{"charges": "+2/+1", "above_valence_band_eV": 1.56, "below_conduction_band_eV": 0.47}, {"charges": "+1/0", "above_valence_band_eV": 1.98, "below_conduction_band_eV": 0.05}]}, "structure": {"cell": {"a": 3.847, "c": 23.306}, "sites": [["Nd", "4e", 0, 0, 0.3349], ["Ti", "4e", 0, 0, 0.0769], ["O", "2a", 0, 0, 0], ["O", "8g", 0, 0.5, 0.0958], ["S", "4e", 0, 0, 0.2032]], "relaxed_in": "r²SCAN", "starting_structure": "a measured one from the Crystallography Open Database"}, "ground_state": {"method": "r²SCAN", "program": "our DFT code", "energy_above_hull_meV_per_atom": 0, "magnetic_order_without_4f_moments": "none"}, "notes_on_the_results": {"notes": ["Charges from +2 to 0 were calculated, in a supercell of 99 atoms whose images lie 11.5 Å apart. There, at one mean-value k-point, away from Γ, VASP relaxed seven defect structures with PBEsol, and then, with r²SCAN, the best at each charge that the defect held. A relaxation stops, often at its first step in the second functional, once it is predicted to gain under 4 meV more in the first or 8 meV in the second, and that gain is counted. One that runs out of steps may have up to 50 meV left. The size correction (after Kumagai and Oba) uses a static permittivity of 24 to 117 by axis. Of two sites it is on the one that is lowest at a charge of +2, by 0.09 eV in PBEsol. Its other charges were started only there, and on another site its levels may differ.", "VASP then ran HSE06 on three of the defect's structures and on the perfect cell, with the atoms held. Those are the states that were stable in r²SCAN or might become so, and the hybrid hasn't tested any other charge. The valence-band top is the perfect cell's highest level, moved by r²SCAN's step from its k-point to the true top, and the gap of 2.0 eV is HSE06's by our DFT code. The 4f electrons of Nd are held in the core, so any band edge, level or trapping that they would bring is left out.", "As the Fermi level rises through the gap, the defect's charge goes from +2 to +1, then 0. (+2/+1) lies 1.56 eV above the valence-band top and 0.47 eV below the conduction-band bottom. (+1/0) lies 1.98 eV above the valence-band top and 0.05 eV below the conduction-band bottom. No negative state was found to be stable in the gap.", "Counting from the valence-band top, the study from r²SCAN's energies, in the same gap, has (+2/0) at 1.67 eV.", "At a charge of +2, its 2 nearest Ti (at first 1.97 Å away) move about 0.2 Å outwards. At a charge of +1, with one unpaired electron and 66% of the atoms' spin on one Ti, its 2 nearest Ti (at first 1.97 Å away) move about 0.15 Å outwards. At a charge of 0, its 2 nearest Ti (at first 1.97 Å away) move about 0.1 Å outwards.", "No run was made at a negative charge, since the search stops where PBEsol shows no level of the defect's own for more electrons, so such a state isn't ruled out."]}, "run_times": {"this_property": ["Our DFT code, r²SCAN single point (11 atoms, 49 k-points): 8 s on 4 vCPUs (Intel Xeon).", "Our DFT code, HSE06 single point with band energies (11 atoms, 147 k-points, bands at 2 k-points): 2.1 min on 16 vCPUs (Intel Xeon).", "Our DFT code, r²SCAN single point with band energies (11 atoms, 144 k-points, bands at 4 k-points): 9 s on 4 vCPUs (Intel Xeon).", "Our DFT code, r²SCAN DFPT Γ-point phonons, permittivity and Born charges with their ground state (11 atoms, 128 k-points, 512-point k-mesh for the field's response in a reduced basis, 1,536-point k-mesh for the sum of the electric susceptibility): 11 min on 16 vCPUs (AMD EPYC).", "pydefect, finite-size charge corrections, 10 runs: 2 to 8 s each on 4 vCPUs, summing to 36 s.", "Its runs, timed or not, include those on the perfect crystal, and the semilocal search for the defect's structures."]}}